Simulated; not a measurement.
{"formula": "Ca2NiWO6", "space_group": "P2_1/c", "property": "band gap", "method": {"name": "HSE06, without phonons or spin–orbit coupling, but for the values that name the coupling", "program": "dft", "known_error": "In our tests on 44 magnetic insulators of 3d metals, HSE06 missed the measured gap, mostly an edge of absorption, by 0.7 eV on average, and was usually too wide."}, "notes": ["Whether the gap is direct is judged in the zone of the magnetic cell, which is twice as large as the crystal's primitive cell and folds its bands.", "Excitations within a partly filled d shell can absorb light far below this gap.", "That is with the moments along c, and is only an estimate, since a magnet's band edges may be other states in the two methods.", "The remaining notes are on the crystal's structure and ground state.", "r²SCAN+U can choose the wrong magnetic order, or give one to a crystal that really has none."], "values": {"band_gap_eV": 4.28, "gap_type": "indirect", "least_direct_gap_eV": 4.36, "band_gap_with_spin_orbit_eV": 4.19, "sizes_of_the_largest_moments_within_atomic_spheres_μB": {"Ni": 1.72}}, "measured": ["Measured: ordered moment 1.94 μB (for Ni, at 10 K, by neutron diffraction, on a powder).", "Measured: ordered moment 1.94 μB (for Ni, 10 K, neutron powder diffraction)."], "structure": {"cell": {"a": 5.388, "b": 5.553, "c": 9.351, "beta": 124.8}, "sites": [["Ca", "4e", 0.2348, 0.0535, 0.7476], ["Ni", "2a", 0, 0, 0], ["W", "2d", 0.5, 0, 0.5], ["O", "4e", 0.1682, 0.1942, 0.4559], ["O", "4e", 0.2598, 0.7156, 0.4504], ["O", "4e", 0.3498, 0.0279, 0.2591]], "relaxed_in": "r²SCAN+U (U = 2.4 eV on Ni and 3 eV on W)", "starting_structure": "a measured one from the Crystallography Open Database"}, "ground_state": {"method": "r²SCAN+U", "program": "dft", "energy_above_hull_meV_per_atom": 0, "band_gap_eV": 3.4, "band_gap_with_spin_orbit_eV": 3.31, "magnetic_order": "antiferromagnetic"}, "notes_on_the_results": {"notes": ["The gap with spin–orbit coupling is HSE06's, less the 0.09 eV that the coupling takes from the gap in r²SCAN+U on this structure."]}, "run_times": {"this_property": ["HSE06 single point with band energies (40 atoms, 12 k-points, bands at 1 k-point, spin-polarised): 7.7 min on 16 vCPUs (AMD EPYC)."]}}